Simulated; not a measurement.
{"title": "A matched pair for the selective deposition of Mo: MoO₂Cl₂, with SiMe₃(NMe₂) as the inhibitor, on oxidised Co and on HfO₂", "precursor": "MoO₂Cl₂ [dichlorodioxomolybdenum]", "inhibitor": "SiMe₃(NMe₂) [(dimethylamino)trimethylsilane]", "co-reactant": "H₂ [hydrogen]", "series": ["Selective deposition: MoO₂Cl₂ [dichlorodioxomolybdenum], after SiMe₃(NMe₂) [(dimethylamino)trimethylsilane], on two surfaces. The first is each member in turn, and the second is amorphous HfO₂ with 6.7 OH per nm²", "Selective deposition: MoO₂Cl₂ [dichlorodioxomolybdenum], after each inhibitor, on two surfaces. The first is wurtzite CoO(0001) with 5.7 bridging OH per nm² (a model of cobalt's native oxide), and the second is amorphous HfO₂ with 6.7 OH per nm²"], "method": "Plane-wave PAW DFT, on periodic slabs. Learned potentials quenched any glass and proposed the poses and paths, and r²SCAN+rVV10 refined the lowest, so it gives the structures, bond lengths and charges. The other functionals' energies are single points on those structures, with hybrids only where the slab has a gap. A lower pose or path may exist, and only a few sorts of first reaction were searched. On a layer those were up to three sorts at what is left of the surface, and one attack on the inhibitor.", "known_errors": "Such calculations failed our test of whether they predict a measured selectivity. A kinetic rule, which we fixed beforehand, turned their energies into a call of growth on one surface, on the other, or with no selectivity. It was right for 22 of 50 published cases (44%), where always saying “no selectivity” is right for 25. Of the 25 selective cases it got 6 and had 3 backwards, and it called 9 of the other 25 selective. Where all the functionals agreed it was right for 19 of 38. On 24 further cases it got 11, as does that same guess. This tests the slabs, the energies and that rule together, and says nothing of any one energy's accuracy. The simpler comparisons of rates that are given here weren't tested themselves, and neither they nor the methods' agreement should be read as a forecast of whether or where a film grows. Each surface is one small, ideal patch, which is taken to stay as it is. A rate is that of the most reactive site that was found, however scarce, so a face with few such sites can seem as reactive as one with many. Steps, grain boundaries, dirt, later reactions, the precursor's decomposition in the gas and the growth of nuclei are left out, so a ratio of first steps' rates isn't a film's selectivity. This method's transition states missed our check against measurements: r²SCAN+rVV10 put 18 of 19, mostly of small molecules on silicon and metals, lower against the gas than experiments do, and was off by 0.38 eV on average (76% of their mean size, or 3.7 decades in a rate at 250 °C), and rev-vdW-DF2 by 0.30 eV (59%). A second check judged r²SCAN+rVV10's mean errors by pass marks that we fixed beforehand. Its measurements are mostly of small molecules, and its desorptions mostly of weakly bound ones, near 200 K. The 55 free-energy barriers to desorption from metals were 22% off, mostly too high, which passes, but is no better than guessing one value for all (rev-vdW-DF2 was 30% off, mostly too low, and misses). Without Au and Ag r²SCAN+rVV10's error is 32%, which would miss. The 31 on bare oxides and graphite were 18% off, which passes (rev-vdW-DF2 was 29% off, and misses). The 20 prefactors of desorption were 1.5 decades off, mostly too high, which only just passes, but is no better than guessing one value for all. The 16 free-energy barriers to a first reaction on metals were 26% off, mostly too low, which misses (rev-vdW-DF2 was 26% off, mostly too low, and misses). The 14 free-energy barriers to a layer's decomposition on metals were 51% off, mostly too high, which misses, and is no better than guessing one value for all (rev-vdW-DF2 was 50% off, and misses). The worst was four times too high, in a perfect layer that left its fragments no free site, and 3 more layers gave no value. The 10 chances that a precursor reacts at a collision were 4.2 decades off, too high in 8, which misses, and is no better than guessing one value for all (rev-vdW-DF2 was 4.0 decades off, too high in 8, and misses). About half of those references are our estimates from the dose that saturates a face, whereas the calculation is for its best site. The 12 chances that H₂ or CH₄ reacts at a collision with a metal were 1.6 decades off, too high in 12, which passes (rev-vdW-DF2 was 1.0 decades off, too high in 10, and passes). The 43 full layers' densities were 27% off, which misses. On metals the outcome was right for 42 of 43 molecules that react on heating, and 18 of 27 that leave whole, which misses. Another 5 of its slowest cases hadn't ended. No rate was checked for a precursor of Mo, Ru or Hf, on a native oxide, or for any precursor on a layer. On the cobalt oxide, rev-vdW-DF2 and optB88-vdW nearly close the slab's gap (to 0.1 and 0.2 eV, against 0.9 in r²SCAN+rVV10 and 2.6 in HSE06-D3(BJ)), so their values there deserve less trust. For two layers' loss by heat they put the products 0.4 to 1.1 eV (18 to 36%) below r²SCAN+rVV10's, where HSE06-D3(BJ) put them 0.3 eV above.", "definitions": "Energies are electronic ones, in eV, with no zero-point term. A binding energy, a top and a reaction energy count from the surface and the molecule apart, and are negative where they lie lower. A reaction's top is its highest saddle, or what stands in for one, and its products may lie higher still. Its barrier is that top above the whole molecule's bound state, as it's given. No barrier was searched between that state and the gas or a path's start, so the desorption barrier is taken as the binding's size. A reaction's values are those of the site where its path was followed, and its product may lie lower at another. A table of the fastest reaction's rates takes each method's own fastest at each temperature. But on a layer each reaction's way in from the gas was followed too, and gives the top where it's the harder step. A layer's loss counts from the intact layer, with any co-reactant apart. It's that of one of the better-held molecules, so a weaker one may go sooner, and the last ones later. A method that has no value for it is given r²SCAN+rVV10's in the fates. Those and the uptakes are a freshly dosed layer's, before any co-reactant. A star marks what is bound to the surface, and ·H a molecule or ligand that has taken up a hydrogen.", "rates": {"about": "Rates are by transition-state theory, from each named method's energies on r²SCAN+rVV10's structures, with a value for each temperature. The spread is the range of the methods' logarithms. rev-vdW-DF2 and optB88-vdW are close kin, so their agreement shows little. Gases are ideal, with their translation, rigid rotation, symmetry number and spin. Calculated vibrations are r²SCAN+rVV10's harmonic ones, of the whole molecule and of the surface's light atoms that it engages. A small imaginary one counts as real, and any under 50 cm⁻¹ is raised to that. Vibrations from the clean face are r²SCAN+rVV10's harmonic ones for the same sort of state without the inhibitor, so they leave out any entropy that crowding takes. Estimated vibrations come from a rule of ours, which turns a gas's rigid motions into soft vibrations and is fitted to calculated ones, so their prefactors are only typical ones. On 919 calculated states, most of them outside that fit, it misses the free energy's thermal part by 12% on average (about 13-fold in a rate at 280 °C), and by far more with bulky ligands, so it's shifted to match a like calculated state where there is one. Every site is taken to cover 0.2 nm², to match the calculated one, to ignore its neighbours and to trap each molecule that strikes it while it's empty. Desorption follows from that by detailed balance. “At once” marks a constant over kT/h, about 10¹³ s⁻¹, where this theory fails and no spread is given. A reaction's rate is how fast an unreacted site is converted for good, if that were its only reaction. A product can fall back until its by-product leaves, or until a further step uses it up, which is assumed to take a second. Only the time that a site spends unreacted is counted, so a rate can exceed that step's. A reaction with no barrier, whose product lies below the bound molecule, is taken straight from the gas, with no wait as that molecule, so its rate is an upper limit. A layer's group that leaves as a molecule counts as lost only once it's in the gas. The rate includes the wait for a molecule, so it can't exceed the collisions, and methods that all reach that limit may still differ on the barrier. Tunnelling, other conformers and a weakly bound molecule's free gliding are left out, so the spread isn't the whole error. These are single steps on an ideal face, and not rates of growth.", "celsius": [250, 400, 550], "pressures_Pa": {"precursor": 10, "inhibitor": 100, "co-reactant": 100}}, "surfaces": {"oxidised Co": {"is": "wurtzite CoO(0001) with 5.7 bridging OH per nm² (a model of cobalt's native oxide)", "note": "A real native oxide is disordered, has the metal beneath it, and is closer to Co(OH)₂ and rock-salt CoO, whose Co has six bonds. Wurtzite stands in for those because a rock-salt slab had several orbital states within about 0.1 eV, between which repeated runs differed. No Hubbard U is applied to Co.", "slab's_band_edges_from_the_vacuum_eV": {"r²SCAN+rVV10": {"highest_filled": -4.19, "lowest_empty": -3.25}, "HSE06-D3(BJ)": {"highest_filled": -5.26, "lowest_empty": -2.65}}}, "HfO₂": {"is": "amorphous HfO₂ with 6.7 OH per nm²", "note": "This is one patch of 1.2 nm² of one glass, whose sites differ from each other and from other patches'.", "slab's_band_edges_from_the_vacuum_eV": {"r²SCAN+rVV10": {"highest_filled": -5.69, "lowest_empty": -1.4}, "HSE06-D3(BJ)": {"highest_filled": -6.39, "lowest_empty": -1.07}}}}, "precursor_on_the_clean_surfaces": {"oxidised Co": {"cell": "1.40 nm², 120 atoms before the gas, 1×1 k-points and 540 eV", "doubts": ["Some of these results are doubtful; see the notes after them."], "whole_molecule": {"held_by": "1 bond between its Mo and the face's O, 1 bond between its O and the face's Co, 1 bond between its Cl and the face's Co and 1 hydrogen bond between its O and the face's H", "shortest_distances_Å": {"its Mo to the face's O": 1.79, "its O to the face's Co": 1.95, "its Cl to the face's Co": 2.32}, "its_most_stretched_bond": "Mo–Cl, by 17%", "bader_charge_of_the_bound_molecule_e": -0.59, "binding_energy_eV": {"r²SCAN+rVV10": -3.09, "rev-vdW-DF2": -2.64, "optB88-vdW": -2.84, "HSE06-D3(BJ)": -3.09, "spread": "0.45 eV (15%)"}, "vibrations": "calculated", "desorption": {"log10_prefactor_per_second_at_400_C": 17.4, "log10_rate_constant_per_second": {"r²SCAN+rVV10": [-11.1, -4.7, -0.7], "rev-vdW-DF2": [-6.7, -1.3, 2.1], "optB88-vdW": [-8.7, -2.9, 0.8], "HSE06-D3(BJ)": [-11.1, -4.7, -0.7], "spread": [4.4, 3.4, 2.8]}}}, "fastest_reaction_by_r²SCAN+rVV10_at_400_C": {"equation": "O–H* + MoO₂Cl₂ → O–MoO₂Cl* + HCl", "doubts": ["Some of these results are doubtful; see the notes after them."], "sort": "exchange of its Cl with the face's O–H", "lengths_at_its_top_Å": {"O–H, parting": 1.01, "H–Cl, forming": 1.84, "Mo–O, forming": 2.09}, "reaction_energy_with_the_by_product_in_the_gas_eV": {"r²SCAN+rVV10": -1.49, "rev-vdW-DF2": -1.23, "optB88-vdW": -1.36, "HSE06-D3(BJ)": -1.5, "spread": "0.27 eV (18%)"}, "the_same_with_the_product_settled_to_a_lower_form_which_the_rates_do_not_use_eV": {"r²SCAN+rVV10": -1.61, "rev-vdW-DF2": -1.3, "optB88-vdW": -1.44, "HSE06-D3(BJ)": -1.61, "spread": "0.31 eV (19%)"}, "vibrations": "calculated", "log10_prefactor_per_second_at_400_C": 12.1, "notes_on_the_results": {"doubts": ["Another proposed path, which might be lower, came to nothing in DFT."]}}, "other_reactions": [{"equation": "MoO₂Cl₂ → MoO₂Cl* + Cl* (one of its paths)", "no_result": "DFT followed it, but its top, its product or its rate was unsound, so its values are left out. As calculated it wasn't clearly faster than those that are given, though it might be."}, {"equation": "MoO₂Cl₂ → MoO₂Cl* + Cl* (one of its paths)", "r²SCAN+rVV10": {"reaction_energy_eV": -3.1}, "notes_on_the_results": {"doubts": ["At 400 °C its product mostly falls back."]}}], "notes_on_the_results": {"doubts": ["The face has rearranged under the bound molecule, in that 2 of its Co–O and 1 of its O–H bonds parted. The binding includes that, and no barrier to it was searched for."]}}, "HfO₂": {"cell": "1.19 nm², 105 atoms before the gas, 1×1 k-points and 540 eV", "doubts": ["Some of these results are doubtful; see the notes after them."], "whole_molecule": {"held_by": "2 bonds between its Mo and the face's O, 1 bond between its O and the face's Hf, 1 hydrogen bond between its Cl and the face's H and 1 hydrogen bond between its O and the face's H", "shortest_distances_Å": {"its Mo to the face's O": 2.07, "its O to the face's Hf": 2.21, "its Cl to the face's H": 2.14}, "its_most_stretched_bond": "Mo–Cl, by 9%", "bader_charge_of_the_bound_molecule_e": -0.22, "binding_energy_eV": {"r²SCAN+rVV10": -1.92, "rev-vdW-DF2": -1.5, "optB88-vdW": -1.7, "HSE06-D3(BJ)": -1.88, "ωB97M-V": -1.86, "spread": "0.42 eV (22%)"}, "vibrations": "calculated", "desorption": {"log10_prefactor_per_second_at_400_C": 18.1, "log10_rate_constant_per_second": {"r²SCAN+rVV10": [0.8, 4.7, 7.1], "rev-vdW-DF2": [4.8, 7.8, 9.7], "optB88-vdW": [3.0, 6.4, 8.5], "HSE06-D3(BJ)": [1.3, 5.0, 7.4], "ωB97M-V": [1.4, 5.1, 7.5], "spread": [4.0, 3.1, 2.6]}}}, "fastest_reaction_by_r²SCAN+rVV10_at_400_C": {"equation": "O–H* + MoO₂Cl₂ → O–MoO₂Cl* + HCl", "doubts": ["Some of these results are doubtful; see the notes after them."], "sort": "exchange of its Cl with the face's O–H", "lengths_at_its_top_Å": {"O–H, parting": 1.37, "H–Cl, forming": 1.44, "Mo–O, forming": 1.89}, "reaction_energy_with_the_by_product_in_the_gas_eV": {"r²SCAN+rVV10": -1.02, "rev-vdW-DF2": -0.77, "optB88-vdW": -0.89, "HSE06-D3(BJ)": -1.1, "ωB97M-V": -1.01, "spread": "0.33 eV (32%)"}, "the_same_with_the_product_settled_to_a_lower_form_which_the_rates_do_not_use_eV": {"r²SCAN+rVV10": -1.22, "rev-vdW-DF2": -0.93, "optB88-vdW": -1.05, "HSE06-D3(BJ)": -1.31, "ωB97M-V": -1.21, "spread": "0.38 eV (31%)"}, "desorption_barrier_of_the_by_product_eV": {"r²SCAN+rVV10": 0.36, "rev-vdW-DF2": 0.33, "optB88-vdW": 0.36, "HSE06-D3(BJ)": 0.38, "ωB97M-V": 0.28, "spread": "0.10 eV (28%)"}, "vibrations": "calculated", "log10_prefactor_per_second_at_400_C": 12.4, "notes_on_the_results": {"doubts": ["An approximate top stands in for its transition state, so its rate is rough.", "Its top is a saddle that a separate search of ours found, and wasn't converged again here."]}}, "other_reactions": [{"equation": "MoO₂Cl₂ → MoO₂Cl* + Cl*", "doubts": ["Some of these results are doubtful; see the notes after them."], "r²SCAN+rVV10": {"reaction_energy_eV": -1.87}, "notes_on_the_results": {"doubts": ["At 400 °C its product mostly falls back.", "One of its bonds parts where no saddle was located, so its saddle is that of another stage.", "Its saddle is very loose, or another motion's."]}}, {"equation": "O–H* + MoO₂Cl₂ → O–MoOCl₂(OH)*", "doubts": ["Some of these results are doubtful; see the notes after them."], "r²SCAN+rVV10": {"reaction_energy_eV": -1.96}, "notes_on_the_results": {"doubts": ["At 400 °C its product mostly falls back.", "Its reaction energy is that of a lower form of the product, to which no way was calculated."]}}], "notes_on_the_results": {"doubts": ["D3's coefficients for Mo switch near these structures, by a step of about 0.09 eV for each such atom, so HSE06-D3(BJ)'s values are less sure."]}}}, "inhibitor_on_the_clean_surfaces": {"oxidised Co": {"cell": "1.40 nm², 120 atoms before the gas, 1×1 k-points and 540 eV", "whole_molecule": {"held_by": "1 hydrogen bond between its N and the face's H", "shortest_distances_Å": {"its N to the face's H": 1.92}, "bader_charge_of_the_bound_molecule_e": 0.02, "binding_energy_eV": {"r²SCAN+rVV10": -0.81, "rev-vdW-DF2": -0.68, "optB88-vdW": -0.88, "HSE06-D3(BJ)": -0.79, "spread": "0.20 eV (25%)"}, "vibrations": "calculated", "desorption": {"log10_prefactor_per_second_at_400_C": 17.4, "log10_rate_constant_per_second": {"r²SCAN+rVV10": [10.8, 12.3, 13.2], "rev-vdW-DF2": [12.0, "at once", "at once"], "optB88-vdW": [10.1, 11.7, 12.8], "HSE06-D3(BJ)": [10.9, 12.4, "at once"], "spread": [1.9, null, null]}}}, "fastest_reaction_by_r²SCAN+rVV10_at_400_C": {"equation": "O–H* + SiMe₃(NMe₂) → O–SiMe₃* + HNMe₂", "doubts": ["Some of these results are doubtful; see the notes after them."], "sort": "exchange of its NMe₂ with the face's O–H", "lengths_at_its_top_Å": {"O–H, parting": 2.06, "H–N, forming": 1.05, "Si–O, forming": 2.85}, "barrier_eV": {"r²SCAN+rVV10": 0.84, "rev-vdW-DF2": 0.74, "optB88-vdW": 0.74, "HSE06-D3(BJ)": 1.14, "spread": "0.40 eV (48%)"}, "top_eV": {"r²SCAN+rVV10": 0.03, "rev-vdW-DF2": 0.06, "optB88-vdW": -0.14, "HSE06-D3(BJ)": 0.34, "spread": "0.48 eV"}, "reaction_energy_with_the_by_product_in_the_gas_eV": {"r²SCAN+rVV10": -0.82, "rev-vdW-DF2": -0.68, "optB88-vdW": -0.82, "HSE06-D3(BJ)": -0.88, "spread": "0.20 eV (24%)"}, "vibrations": "calculated and estimated", "log10_prefactor_per_second_at_400_C": 11.0, "notes_on_the_results": {"doubts": ["Another proposed path, which might be lower, came to nothing in DFT.", "Its saddle is very loose, or another motion's."]}}, "log10_rate_of_the_fastest_reaction_per_site_per_second": {"r²SCAN+rVV10": [-1.3, -2.5, -2.3], "rev-vdW-DF2": [-3.1, -2.7, -2.4], "optB88-vdW": [-1.0, -1.2, -1.2], "HSE06-D3(BJ)": [-2.2, -4.4, -4.2], "spread": [2.1, 3.2, 3.0]}, "other_reactions": [{"equation": "SiMe₃(NMe₂) → SiMe₃* + NMe₂* (one of its paths)", "doubts": ["Some of these results are doubtful; see the notes after them."], "r²SCAN+rVV10": {"reaction_energy_eV": -1.03}, "notes_on_the_results": {"doubts": ["No barrier was found.", "At 400 °C its product mostly falls back.", "Its path starts from a shallow minimum 0.45 eV above the bound molecule in r²SCAN+rVV10, so a molecule that has settled needs at least that much."]}}, {"equation": "SiMe₃(NMe₂) → SiMe₃* + NMe₂* (one of its paths)", "r²SCAN+rVV10": {"reaction_energy_eV": -1.3}, "notes_on_the_results": {"doubts": ["At 400 °C its product mostly falls back."]}}]}, "HfO₂": {"cell": "1.19 nm², 105 atoms before the gas, 1×1 k-points and 540 eV", "whole_molecule": {"held_by": "1 bond between its N and the face's Hf", "shortest_distances_Å": {"its N to the face's Hf": 2.73}, "its_most_stretched_bond": "Si–N, by 4%", "bader_charge_of_the_bound_molecule_e": 0.02, "binding_energy_eV": {"r²SCAN+rVV10": -1.17, "rev-vdW-DF2": -0.89, "optB88-vdW": -1.18, "HSE06-D3(BJ)": -1.27, "ωB97M-V": -1.31, "spread": "0.42 eV (36%)"}, "vibrations": "calculated", "desorption": {"log10_prefactor_per_second_at_400_C": 19.1, "log10_rate_constant_per_second": {"r²SCAN+rVV10": [9.3, 11.5, 12.9], "rev-vdW-DF2": [12.1, "at once", "at once"], "optB88-vdW": [9.3, 11.5, 12.8], "HSE06-D3(BJ)": [8.4, 10.8, 12.3], "ωB97M-V": [8.0, 10.5, 12.0], "spread": [4.1, null, null]}}}, "fastest_reaction_by_r²SCAN+rVV10_at_400_C": {"equation": "O–H* + SiMe₃(NMe₂) → O–SiMe₃* + HNMe₂", "sort": "exchange of its NMe₂ with the face's O–H", "lengths_at_its_top_Å": {"O–H, parting": 1.67, "H–N, forming": 1.04, "Si–O, forming": 1.85}, "barrier_eV": {"r²SCAN+rVV10": 0.76, "rev-vdW-DF2": 0.59, "optB88-vdW": 0.73, "HSE06-D3(BJ)": 0.84, "ωB97M-V": 0.98, "spread": "0.39 eV (51%)"}, "top_eV": {"r²SCAN+rVV10": -0.41, "rev-vdW-DF2": -0.29, "optB88-vdW": -0.45, "HSE06-D3(BJ)": -0.43, "ωB97M-V": -0.33, "spread": "0.16 eV (39%)"}, "reaction_energy_with_the_by_product_in_the_gas_eV": {"r²SCAN+rVV10": -0.96, "rev-vdW-DF2": -0.85, "optB88-vdW": -0.94, "HSE06-D3(BJ)": -1.02, "ωB97M-V": -0.95, "spread": "0.17 eV (18%)"}, "vibrations": "calculated", "log10_prefactor_per_second_at_400_C": 11.7}, "log10_rate_of_the_fastest_reaction_per_site_per_second": {"r²SCAN+rVV10": [0.4, -0.3, -0.6], "rev-vdW-DF2": [-0.8, -1.1, -1.4], "optB88-vdW": [0.7, 0.0, -0.4], "HSE06-D3(BJ)": [0.5, -0.1, -0.5], "ωB97M-V": [-0.4, -0.9, -1.1], "spread": [1.5, 1.1, 1.0]}, "other_reactions": [{"equation": "SiMe₃(NMe₂) → SiMe₃* + NMe₂*, with further changes of bonds", "doubts": ["Some of these results are doubtful; see the notes after them."], "r²SCAN+rVV10": {"reaction_energy_eV": -1.41}, "notes_on_the_results": {"doubts": ["Bonds other than its own changed too, and the energies include that.", "Its reaction energy is that of a lower form of the product, to which no way was calculated."]}}]}}, "inhibitor_layers": {"oxidised Co": {"form": "a layer of SiC₃H₉ from SiMe₃(NMe₂), held by Si–O bonds, in place of some of the face's H (SiMe₃(NMe₂) + H* → SiC₃H₉* + C₂H₇N)", "molecules_in_the_cell": 4, "molecules_per_nm2": 2.8, "height_Å": 3.5, "bonds_to_the_face": {"Si–O": {"for_each_molecule": 1.0, "mean_Å": 1.64}}, "share_of_the_face_hidden_from_above": 0.92, "widest_opening_from_above_Å": 0.7, "widest_opening_with_one_missing_Å": 5.4, "face's_protons_left_in_the_cell": {"O–H": 4}, "energy_of_adding_the_first_eV": {"r²SCAN+rVV10": -0.92, "rev-vdW-DF2": -0.76, "optB88-vdW": -0.9, "HSE06-D3(BJ)": -0.98, "spread": "0.22 eV (24%)"}, "loss_by_heat": {"equation": "C₃H₉OSi* + H* → C₃H₁₀OSi", "doubts": ["Some of these results are doubtful; see the notes after them."], "top_eV": {"r²SCAN+rVV10": 1.4, "rev-vdW-DF2": 0.87, "optB88-vdW": 0.97, "HSE06-D3(BJ)": 1.61, "spread": "0.74 eV (53%)"}, "note": "In r²SCAN+rVV10 its top is crossed far faster than this, and the rate is set by the escape of what leaves.", "reaction_energy_with_the_by_product_adsorbed_eV": {"r²SCAN+rVV10": 1.34, "rev-vdW-DF2": 0.82, "optB88-vdW": 0.92, "HSE06-D3(BJ)": 1.53, "spread": "0.71 eV (53%)"}, "reaction_energy_with_the_by_product_in_the_gas_eV": {"r²SCAN+rVV10": 2.57, "rev-vdW-DF2": 1.68, "optB88-vdW": 2.08, "HSE06-D3(BJ)": 2.9, "spread": "1.22 eV (47%)"}, "vibrations": "calculated", "log10_rate_per_molecule_per_second": {"r²SCAN+rVV10": [-5.5, -0.2, 3.1], "rev-vdW-DF2": [3.1, 6.4, 8.1], "optB88-vdW": [-0.7, 3.5, 6.1], "HSE06-D3(BJ)": [-8.6, -2.6, 1.1], "spread": [11.7, 9.0, 7.0]}, "notes_on_the_results": {"doubts": ["Its saddle is very loose, or another motion's."]}}, "loss_by_H₂": {"equation": "C₃H₉OSi* + H₂ → C₃H₁₀OSi + H*", "top_eV": {"r²SCAN+rVV10": 0.71, "rev-vdW-DF2": 0.55, "optB88-vdW": 0.63, "HSE06-D3(BJ)": 0.75, "spread": "0.20 eV (28%)"}, "reaction_energy_with_the_by_product_in_the_gas_eV": {"r²SCAN+rVV10": 1.67, "rev-vdW-DF2": 1.26, "optB88-vdW": 1.59, "HSE06-D3(BJ)": 1.72, "spread": "0.46 eV (28%)"}, "vibrations": "calculated", "log10_rate_per_molecule_per_second": {"r²SCAN+rVV10": [-6.7, -3.1, -1.0], "rev-vdW-DF2": [-2.8, -0.5, 0.4], "optB88-vdW": [-5.9, -2.5, -0.5], "HSE06-D3(BJ)": [-7.1, -3.4, -1.2], "spread": [4.3, 2.9, 1.6]}, "notes_on_the_results": {"doubts": ["This is of H₂'s binding. No bound state of the whole molecule was found."]}}, "notes_on_the_results": {"doubts": ["The direct exchange is slow. This form is taken to come instead from the faster scission of the Si–N bond, whose amide then takes a proton of the face's and leaves as the amine, by steps whose barriers weren't calculated."]}}, "HfO₂": {"height_Å": 3.5, "bonds_to_the_face": {"Si–O": {"for_each_molecule": 1.0, "mean_Å": 1.66}}, "share_of_the_face_hidden_from_above": 0.76, "widest_opening_from_above_Å": 3.5, "widest_opening_with_one_missing_Å": 5.1, "face's_protons_left_in_the_cell": {"O–H": 5}, "energy_of_adding_the_first_eV": {"r²SCAN+rVV10": -1.02, "rev-vdW-DF2": -0.89, "optB88-vdW": -1.01, "HSE06-D3(BJ)": -1.08, "ωB97M-V": -1.03, "spread": "0.19 eV (19%)"}, "loss_by_heat": {"equation": "C₃H₉OSi* + H* → C₃H₁₀OSi", "top_eV": {"r²SCAN+rVV10": 0.8, "rev-vdW-DF2": 0.73, "optB88-vdW": 0.74, "HSE06-D3(BJ)": 0.8, "ωB97M-V": 0.88, "spread": "0.15 eV (19%)"}, "note": "In r²SCAN+rVV10 its top is crossed far faster than this, and the rate is set by the escape of what leaves.", "reaction_energy_with_the_by_product_adsorbed_eV": {"r²SCAN+rVV10": 0.79, "rev-vdW-DF2": 0.72, "optB88-vdW": 0.72, "HSE06-D3(BJ)": 0.78, "ωB97M-V": 0.82, "spread": "0.10 eV (13%)"}, "reaction_energy_with_the_by_product_in_the_gas_eV": {"r²SCAN+rVV10": 2.28, "rev-vdW-DF2": 2.02, "optB88-vdW": 2.25, "HSE06-D3(BJ)": 2.31, "ωB97M-V": 2.36, "spread": "0.34 eV (15%)"}, "vibrations": "calculated", "log10_rate_per_molecule_per_second": {"r²SCAN+rVV10": [-2.8, 1.8, 4.7], "rev-vdW-DF2": [-0.3, 3.8, 6.3], "optB88-vdW": [2.0, 4.9], "HSE06-D3(BJ)": [-3.1, 1.6, 4.5], "ωB97M-V": [-3.6, 1.2, 4.2]}}, "loss_by_H₂": {"equation": "C₃H₉OSi* + H₂ → C₃H₁₀OSi + H*", "top_eV": {"r²SCAN+rVV10": 1.52, "rev-vdW-DF2": 1.53, "optB88-vdW": 1.58, "HSE06-D3(BJ)": 1.52, "ωB97M-V": 1.61, "spread": "0.09 eV (6%)"}, "reaction_energy_with_the_by_product_in_the_gas_eV": {"r²SCAN+rVV10": 2.01, "rev-vdW-DF2": 1.93, "optB88-vdW": 2.15, "HSE06-D3(BJ)": 1.98, "ωB97M-V": 1.98, "spread": "0.22 eV (11%)"}, "vibrations": "calculated", "log10_rate_per_molecule_per_second": {"r²SCAN+rVV10": [-12.2, -8.9, -6.7], "rev-vdW-DF2": [-12.3, -8.9, -6.8], "optB88-vdW": [-12.9, -9.3, -7.1], "HSE06-D3(BJ)": [-12.2, -8.8, -6.7], "ωB97M-V": [-13.1, -9.6, -7.3], "spread": [0.9, 0.8, 0.6]}}}}, "precursor_on_a_full_layer": {"oxidised Co": {"note": "These take the layer as given, though r²SCAN+rVV10 doesn't show it to stay at 550 °C.", "cell": "1.40 nm², with 168 atoms in the slab and its layer, 1×1 k-points and a cutoff of 540 eV", "whole_molecule": {"held_by": "no bond or hydrogen bond, going by distances", "shortest_distances_Å": {"its O to an inhibitor's H": 2.57}, "height_of_its_Mo_above_the_undisturbed_layer's_highest_heavy_atom_Å": 3.1, "bader_charge_of_the_bound_molecule_e": -0.28, "binding_energy_eV": {"r²SCAN+rVV10": -0.44, "rev-vdW-DF2": -0.42, "optB88-vdW": -0.54, "HSE06-D3(BJ)": -0.26, "spread": "0.28 eV (64%)"}, "vibrations": "estimated", "desorption": {"log10_rate_constant_per_second": {"r²SCAN+rVV10": ["at once", "at once", "at once"], "rev-vdW-DF2": ["at once", "at once", "at once"], "optB88-vdW": [12.6, "at once", "at once"], "HSE06-D3(BJ)": ["at once", "at once", "at once"]}}}, "fastest_reaction_by_r²SCAN+rVV10_at_400_C": {"equation": "O–H* + MoO₂Cl₂ → O–MoO₂Cl* + HCl", "doubts": ["Some of these results are doubtful; see the notes after them."], "sort": "exchange of its Cl with the face's O–H", "lengths_at_its_top_Å": {"O–H, parting": 1.49, "H–Cl, forming": 1.38, "Mo–O, forming": 1.83}, "barrier_eV": {"r²SCAN+rVV10": 0.58, "rev-vdW-DF2": 0.87, "optB88-vdW": 0.84, "HSE06-D3(BJ)": 0.77, "spread": "0.29 eV (50%)"}, "reaction_energy_with_the_by_product_in_the_gas_eV": {"r²SCAN+rVV10": -0.3, "rev-vdW-DF2": -0.17, "optB88-vdW": -0.26, "HSE06-D3(BJ)": -0.13, "spread": "0.17 eV (57%)"}, "desorption_barrier_of_the_by_product_eV": "The products lie under 0.1 eV higher apart than where the path ended, which may be a strained state.", "vibrations": "calculated and from the clean face and estimated", "log10_prefactor_per_second_at_400_C": 11.3, "notes_on_the_results": {"doubts": ["In r²SCAN+rVV10 the precursor's Mo has a moment of 0.8 in the top of the way in, against 0.0 in the gas, and the cell's gap has closed. So it has probably traded an electron with the face, which semilocal functionals make too easy.", "Its other top is the higher in free energy by HSE06-D3(BJ), whose rate counts from that one.", "Other bonds changed too, or an inhibitor was pushed up, and the energies include that."]}}, "log10_rate_of_the_fastest_reaction_per_site_per_second": {"r²SCAN+rVV10": [-2.4, -2.2, -2.0], "rev-vdW-DF2": [-5.4, -4.5, -3.9], "optB88-vdW": [-4.0, -3.4, -3.0], "HSE06-D3(BJ)": [-7.7, -6.1, -5.0], "spread": [5.3, 3.9, 3.0]}, "other_reactions": [{"equation": "O–[C₃H₉Si]* + MoO₂Cl₂ → O–MoOCl₂(O[C₃H₉Si])*, where the inhibitor's group is in square brackets", "doubts": ["Some of these results are doubtful; see the notes after them."], "notes_on_the_results": {"doubts": ["Its saddle wasn't followed down to the reactants and the products.", "Other bonds changed too, or an inhibitor was pushed up, and the energies include that."]}}]}, "HfO₂": {"note": "These take the layer as given, though r²SCAN+rVV10 doesn't show it to stay at 400 or 550 °C.", "cell": "1.19 nm², with 141 atoms in the slab and its layer, 1×1 k-points and a cutoff of 540 eV", "not_searched": ["The clean face's reaction O–H* + MoO₂Cl₂ → O–MoOCl₂(OH)* wasn't searched here."], "whole_molecule": {"held_by": "bonding of its Mo to the face's O and hydrogen bonding of its O to the face's H", "shortest_distances_Å": {"its O to the face's H": 1.75, "its Mo to the face's O": 2.07}, "height_of_its_Mo_above_the_undisturbed_layer's_highest_heavy_atom_Å": -3.2, "bader_charge_of_the_bound_molecule_e": -0.25, "binding_energy_eV": {"r²SCAN+rVV10": -1.19, "rev-vdW-DF2": -0.83, "optB88-vdW": -1.09, "HSE06-D3(BJ)": -1.43, "spread": "0.60 eV (50%)"}, "vibrations": "estimated", "desorption": {"log10_prefactor_per_second_at_400_C": 17.8, "log10_rate_constant_per_second": {"r²SCAN+rVV10": [6.8, 9.2, 10.8], "rev-vdW-DF2": [10.3, 12.0, 13.0], "optB88-vdW": [7.7, 10.0, 11.4], "HSE06-D3(BJ)": [4.5, 7.5, 9.4], "spread": [5.8, 4.5, 3.6]}}}, "fastest_reaction_by_r²SCAN+rVV10_at_400_C": {"equation": "O–H* + MoO₂Cl₂ → O–MoO₂Cl* + HCl", "doubts": ["Some of these results are doubtful; see the notes after them."], "sort": "exchange of its Cl with the face's O–H", "lengths_at_its_top_Å": {"O–H, parting": 2.22, "H–Cl, forming": 1.3, "Mo–O, forming": 1.89}, "barrier_eV": {"r²SCAN+rVV10": 0.88, "rev-vdW-DF2": 0.82, "optB88-vdW": 0.8, "HSE06-D3(BJ)": 0.85, "spread": "0.08 eV (9%)"}, "reaction_energy_with_the_by_product_in_the_gas_eV": {"r²SCAN+rVV10": -0.33, "rev-vdW-DF2": -0.16, "optB88-vdW": -0.36, "HSE06-D3(BJ)": -0.64, "spread": "0.48 eV (145%)"}, "vibrations": "calculated and from the clean face and estimated", "log10_prefactor_per_second_at_400_C": 13.2, "notes_on_the_results": {"doubts": ["Its saddle wasn't followed down to the reactants and the products.", "In the learned potential its products didn't keep the equation's bonds while they lay together on the surface, so only their energy apart is given.", "Other bonds changed too, or an inhibitor was pushed up, and the energies include that."]}}, "log10_rate_of_the_fastest_reaction_per_site_per_second": {"r²SCAN+rVV10": [2.2, 1.5, 1.2], "rev-vdW-DF2": [-0.8, -0.8, -0.7], "optB88-vdW": [1.9, 1.3, 1.0], "HSE06-D3(BJ)": [4.0, 3.4, 2.7], "spread": [4.8, 4.2, 3.4]}, "other_reactions": [{"equation": "MoO₂Cl₂ → MoO₂Cl* + Cl*", "doubts": ["Some of these results are doubtful; see the notes after them."], "notes_on_the_results": {"doubts": ["At 400 °C its product mostly falls back.", "Other bonds changed too, or an inhibitor was pushed up, and the energies include that."]}}, {"equation": "O–[C₃H₉Si]* + MoO₂Cl₂ → O–MoOCl₂(O[C₃H₉Si])*, where the inhibitor's group is in square brackets", "doubts": ["Some of these results are doubtful; see the notes after them."], "notes_on_the_results": {"doubts": ["At 400 °C its product mostly falls back.", "Its saddle wasn't followed down to the reactants and the products."]}}]}}, "precursor_on_a_layer_with_one_molecule_missing": {"HfO₂": {"note": "These take the layer as given, though r²SCAN+rVV10 doesn't show it to stay at 400 or 550 °C.", "cell": "1.19 nm², with 129 atoms in the slab and its layer, 1×1 k-points and a cutoff of 540 eV", "doubts": ["Some of these results are doubtful; see the notes after them."], "not_searched": ["The clean face's reaction O–H* + MoO₂Cl₂ → O–MoOCl₂(OH)* wasn't searched here."], "whole_molecule": {"held_by": "bonding of its Mo to the face's O, bonding of its O to the face's Hf and hydrogen bonding of its Cl to the face's H", "shortest_distances_Å": {"its Mo to the face's O": 2.08, "its O to the face's Hf": 2.37}, "height_of_its_Mo_above_the_undisturbed_layer's_highest_heavy_atom_Å": -3.4, "bader_charge_of_the_bound_molecule_e": -0.22, "binding_energy_eV": {"r²SCAN+rVV10": -1.61, "rev-vdW-DF2": -1.21, "optB88-vdW": -1.47, "HSE06-D3(BJ)": -1.74, "spread": "0.53 eV (33%)"}, "vibrations": "estimated", "desorption": {"log10_prefactor_per_second_at_400_C": 18.7, "log10_rate_constant_per_second": {"r²SCAN+rVV10": [3.4, 6.8, 9.0], "rev-vdW-DF2": [7.2, 9.8, 11.4], "optB88-vdW": [4.7, 7.8, 9.8], "HSE06-D3(BJ)": [2.1, 5.8, 8.1], "spread": [5.1, 4.0, 3.3]}}}, "fastest_reaction_by_r²SCAN+rVV10_at_400_C": {"equation": "O–H* + MoO₂Cl₂ → O–MoO₂Cl* + HCl", "sort": "exchange of its Cl with the face's O–H", "lengths_at_its_top_Å": {"O–H, parting": 1.11, "H–Cl, forming": 1.7, "Mo–O, forming": 1.92}, "barrier_eV": {"r²SCAN+rVV10": 0.75, "rev-vdW-DF2": 0.68, "optB88-vdW": 0.69, "HSE06-D3(BJ)": 0.73, "spread": "0.07 eV (9%)"}, "reaction_energy_with_the_by_product_in_the_gas_eV": {"r²SCAN+rVV10": -0.74, "rev-vdW-DF2": -0.57, "optB88-vdW": -0.72, "HSE06-D3(BJ)": -0.94, "spread": "0.37 eV (50%)"}, "desorption_barrier_of_the_by_product_eV": {"r²SCAN+rVV10": 0.41, "rev-vdW-DF2": 0.37, "optB88-vdW": 0.47, "HSE06-D3(BJ)": 0.44, "spread": "0.10 eV (24%)"}, "vibrations": "calculated and from the clean face and estimated", "log10_prefactor_per_second_at_400_C": 13.2}, "log10_rate_of_the_fastest_reaction_per_site_per_second": {"r²SCAN+rVV10": [4.2, 4.1, 3.6], "rev-vdW-DF2": [3.6, 2.5, 1.8], "optB88-vdW": [4.2, 3.9, 3.2], "HSE06-D3(BJ)": [4.2, 4.2, 4.0], "spread": [0.6, 1.7, 2.2]}, "other_reactions": [{"equation": "MoO₂Cl₂ → MoO₂Cl* + Cl*", "doubts": ["Some of these results are doubtful; see the notes after them."], "notes_on_the_results": {"doubts": ["Its top is a constrained structure, and no saddle.", "At 400 °C its product mostly falls back.", "No top was located before its product, and none is given. A constrained structure beyond that product stands in for one in its rates, which would be about the same without it.", "Other bonds changed too, or an inhibitor was pushed up, and the energies include that."]}}, {"equation": "O–[C₃H₉Si]* + MoO₂Cl₂ → O–MoOCl₂(O[C₃H₉Si])*, where the inhibitor's group is in square brackets", "r²SCAN+rVV10": {"reaction_energy_eV": -1.46}}], "notes_on_the_results": {"doubts": ["D3's coefficients for Mo switch near these structures, by a step of about 0.12 eV for each such atom, so HSE06-D3(BJ)'s values are less sure."]}}}, "comparison": {"about": "These are calculated steps on ideal slabs, and no forecast of whether or where a film grows, even where the methods agree. A rule that we built on such steps called 22 of 50 published cases of selective deposition rightly (44%), where always saying “no selectivity” gets 25. What follows comes from the same states as the rates above. The precursor's uptake is how often an empty site gains it for at least a second. Where the bound molecule stays that long, every collision is assumed to count, less any that a calculated saddle before that state turns back. Otherwise it's the collisions times the chance of its likeliest reaction that leaves its central atom there. It has a range where a product can fall back or carry that atom off, or where the whole molecule, if it ignored its neighbours, would fill most sites but leaves within a second, as the further step that uses that state up takes a second or no time. Where r²SCAN+rVV10 has a by-product leave within that second, its calculated exit is the further step, and gives no range. By our own criterion the inhibitor stays where a lone molecule takes the layer's form within 100 s at 100 Pa, and then can't return to the gas within a second. A form that loses an H to a metal, or an acidic one to a bare metallic nitride's N or a metal's adsorbed O (whose hop to the metal is assumed), stays instead unless it's over 0.2 eV uphill in free energy, with that H adsorbed or gone as H₂ at 0.1 Pa, and always where we lack the H's energy. The layer is then taken to be complete, unless heat removes one of its molecules, or takes one over the top of a scission on a metal (other than a β hydrogen's), within a second, which may only thin it, and the precursor then has no rate. Nor has it where a form that wouldn't last crosses such a top, or loses one of two fragments other than H, sooner than it returns to the gas. Otherwise, where no form stays the surface is taken to be clean, though a few molecules may still break there, and where only another form does, whose layer wasn't calculated, the precursor has no rate. A layer is full by our own cut-off on what a further molecule gains, and a missing molecule's site is as it was before the inhibitor came. Further bonds, cross-links and reactions of a molecule's leftover ligands are left out, and only a few sorts of loss were searched. A form that has given off a by-product is assumed not to return, though on a hydroxylated oxide it might, by taking a neighbouring OH's proton.", "the_inhibitor's_fate": {"oxidised Co": {"r²SCAN+rVV10": ["stays", "stays", "thins or decomposes"], "rev-vdW-DF2": ["thins or decomposes", "thins or decomposes", "thins or decomposes"], "optB88-vdW": ["stays", "thins or decomposes", "thins or decomposes"], "HSE06-D3(BJ)": ["stays", "stays", "thins or decomposes"]}, "HfO₂": {"r²SCAN+rVV10": ["stays", "thins or decomposes", "thins or decomposes"], "rev-vdW-DF2": ["stays", "thins or decomposes", "thins or decomposes"], "optB88-vdW": ["stays", "thins or decomposes", "thins or decomposes"], "HSE06-D3(BJ)": ["stays", "thins or decomposes", "thins or decomposes"], "ωB97M-V": ["stays", "thins or decomposes", "thins or decomposes"]}}, "log10_of_the_precursor's_uptake_on_oxidised Co_over_that_on_HfO₂": {"without the inhibitor": {"r²SCAN+rVV10": [0.0, 0.0, 0.0], "rev-vdW-DF2": [0.0, 0.0, 0.1], "optB88-vdW": [0.0, 0.0, 0.0], "HSE06-D3(BJ)": [0.0, 0.0, 0.0], "spread": [0.0, 0.0, 0.1]}}, "at_400_C": {"the inhibitor": "By r²SCAN+rVV10, on oxidised Co the inhibitor stays, and on HfO₂ it thins or decomposes. On oxidised Co the layer is taken to form by a scission of Si–N and then the amine's leaving, whose barriers weren't all calculated. On oxidised Co heat removes a better-held molecule of the layer in very roughly 10^0 s (C₃H₉OSi* + H* → C₃H₁₀OSi, +2.6 eV). What that leaves can differ from the calculated gap. On HfO₂ heat removes a better-held molecule of the layer in about 10^-2 s (C₃H₉OSi* + H* → C₃H₁₀OSi, +2.3 eV). What that leaves can differ from the calculated gap. By rev-vdW-DF2 and optB88-vdW, on oxidised Co it thins or decomposes.", "without the inhibitor": "By r²SCAN+rVV10, on oxidised Co the precursor binds by 3.1 eV and stays, and is assumed to be taken up at every collision, which is an upper limit, as any barrier on its way in is left out. On oxidised Co the face has to rearrange to reach its bound state. On HfO₂ the precursor is taken up by reacting (O–H* + MoO₂Cl₂ → O–MoO₂Cl* + HCl), at very roughly 10^4 s⁻¹. On HfO₂ the top is approximate, so the rate is rough. Its calculated uptake is within tenfold on the two by all 4 methods. It's over 1 s⁻¹ on both by all 4 methods."}}}